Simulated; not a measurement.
{"material": "amorphous SiO₂/largely crystalline HfO₂ with an oxide layer of 75% Ge and 25% Ti", "family": "dipole layers between amorphous silica and largely crystalline hafnia", "design": {"dopant": "Ge", "codopant": "Ti", "share": 25}, "added_cations_1e14_per_cm2": {"Ge": 5.44, "Ti": 1.81}, "method": "Learned potentials made this structure. NEP89 quenched the two films, and PET-MAD relaxed them, and then, with every mass set to 25 u, melted the middle of the stack at 5000 K, held it at 3200 K for 4.5 ps, cooled it to 1400 K in 9 ps and then to 100 K, and relaxed it. r²SCAN at 500 eV (PAW, Γ point, dipole correction) then relaxed it for up to 12 steps, towards 0.12 eV/Å. Atoms tagged 0 stayed where the potentials put them, and those tagged 2 moved as one body. The undoped stacks' and crystalline oxides' values were calculated beforehand in the DFT code, with the same PAW files. A threshold shift is the vacuum step of a blank, which is the same stack with a layer of HfO₂, less this stack's.", "check_against_measurements": "This method missed its check: for six elements, differences between mean shifts were 0.32 V off, where 0.25 was allowed and predicting no change gives 0.44. That supports a large change's direction, and not its size. The other quantities are unchecked. No measured shift was compared for Ge. Measured with Ti alone, in other stacks: about +0.25 V for 1 nm of its oxide (Maeng et al., Applied Physics Letters 96, 082905, 2010).", "limits": "There is no silicon channel, gate metal or fixed charge, and the layer was put at the interface by hand. The potentials have no explicit long-range electrostatics. PET-MAD's energies favour large dipoles more than r²SCAN's do, so it probably exaggerates differences between layers. The slab's free faces can set its gap. The melt's height is fixed by an assumed volume for each oxide, which the added thickness mostly repeats.", "note": "This is one small glass. Its step scatters from glass to glass by 0.6 to 1.2 V, depending on the layer, so only the mean of many is a prediction. A state's shares are as the DFT code divides it among the atoms, and another division would give other shares.", "zero_of_the_shifts": "The blank only adds HfO₂ to HfO₂, which should shift nothing, yet its vacuum step lies 0.26 ± 0.05 V from that of the stack with no layer, for an unknown cause. So the zero of these shifts is unsure by about that much, and those from the blank were mostly more negative than the measured ones. This layer's mean shift is negative from the blank and positive from the stack with no layer, so the calculation doesn't show which way it moves a threshold.", "threshold_shift_of_all_cells_V": {"mean": -0.03, "standard_error": 0.064, "cells": 124, "mean_from_the_stack_with_no_layer": 0.237}, "r2SCAN": {"vacuum_step_hafnia_less_silica_eV": -0.716, "slab_gap_eV": 3.14, "highest_filled_state_shares": {"O": 0.96, "Si": 0.0, "Hf": 0.04, "Ge": 0.0, "Ti": 0.0}, "lowest_empty_state_shares": {"O": 0.22, "Si": 0.01, "Hf": 0.01, "Ge": 0.01, "Ti": 0.76}, "threshold_shift_V": -0.804, "largest_force_left_eV_per_angstrom": 0.102, "dopants": {"Ge": {"effective_coordination_number": 4.1, "oxygen_bond_angstrom": 1.763, "share_of_its_oxygens_on_Si": 0.5, "share_of_its_oxygens_on_Hf": 0.36}, "Ti": {"effective_coordination_number": 4.16, "oxygen_bond_angstrom": 1.82, "share_of_its_oxygens_on_Si": 0.75, "share_of_its_oxygens_on_Hf": 0.12}}, "Si_O_Si_bridges": 38, "oxygens_on_one_Si": 20, "O_O_bonds": 0}, "structure_from_the_learned_potentials": {"cell_angstrom": [10.5, 10.5, 29.0], "elements": "O Si O Si O O O Si O O Si Si O O Si Si O Si O Si O O O O O O Si O O Si Si O Si O O O O O O O O O Si O Si Si Si Si O O O O O O O O Si Si O O O O Si Si O O Si O O O O Si O O Hf O Hf O O O O O O O Hf Hf O Hf O O O O O O O O O O O Hf O Hf O O O Hf Hf O Hf O Hf O O O O Hf O O O O O Hf Hf Hf O Hf O Hf O O O O O Hf Hf O Hf Hf Hf O Hf O Hf O Ge O O O O O O O O O Ge O O O Ge Ti Ge O O Ti O Ge Ge O", "tags": "100110101110011100010110001110011100100000011001011110001000101100111110121121111111111222122111222222212111222122212121222111112221211222211122111111111111111111111111", "positions_angstrom": [[5.584, 1.483, 12.09], [8.084, 5.656, 6.53], [2.458, 1.23, 7.726], [1.379, 0.73, 12.247], [3.936, 5.762, 9.722], [4.621, 7.228, 5.435], [2.609, 3.211, 9.72], [8.967, 0.831, 7.114], [4.426, 9.512, 12.336], [5.905, 8.175, 10.592], [3.436, 4.395, 10.497], [7.81, 8.662, 6.731], [7.625, 8.585, 8.364], [8.423, 7.189, 10.36], [2.302, 6.489, 11.941], [6.623, 9.238, 9.508], [8.011, 5.58, 8.158], [2.859, 3.557, 5.697], [8.404, 7.239, 6.203], [8.431, 4.848, 18.144], [5.014, 1.647, 7.172], [7.885, 9.092, 12.714], [8.563, 0.88, 12.839], [6.356, 9.006, 6.099], [0.539, 3.223, 7.894], [4.599, 8.04, 7.898], [5.86, 2.663, 11.052], [9.159, 4.693, 10.298], [3.803, 7.056, 12.035], [5.016, 5.669, 5.849], [3.93, 6.607, 8.324], [7.346, 10.344, 10.479], [1.224, 7.392, 9.152], [2.396, 4.913, 11.625], [9.648, 1.973, 6.165], [4.716, 5.544, 7.426], [1.357, 0.484, 10.598], [10.43, 6.488, 8.882], [6.643, 5.344, 5.765], [5.637, 10.237, 8.688], [2.336, 6.854, 8.082], [2.965, 3.714, 7.308], [6.07, 1.26, 8.319], [7.414, 3.002, 11.289], [4.998, 8.087, 11.987], [10.417, 3.417, 6.375], [4.815, 8.59, 6.369], [8.433, 10.218, 11.672], [9.85, 0.458, 8.408], [9.737, 9.8, 10.85], [4.122, 2.226, 14.991], [10.348, 2.531, 15.051], [1.585, 7.252, 10.723], [3.967, 4.629, 5.102], [7.546, 1.38, 7.672], [0.984, 8.976, 8.974], [0.691, 3.806, 15.599], [3.644, 0.997, 6.584], [3.87, 9.921, 6.154], [9.304, 4.615, 6.145], [4.756, 3.817, 11.216], [1.226, 3.705, 5.393], [8.986, 6.006, 9.383], [8.3, 4.298, 11.603], [8.76, 9.914, 6.326], [3.258, 1.998, 5.337], [0.232, 10.245, 9.632], [6.038, 7.351, 13.081], [5.782, 2.252, 9.512], [9.339, 4.007, 12.795], [0.91, 9.965, 13.24], [2.073, 2.758, 8.26], [8.386, 7.459, 20.168], [3.232, 9.136, 22.076], [7.608, 10.352, 14.612], [4.769, 7.22, 15.432], [1.479, 8.021, 22.362], [1.441, 7.888, 20.244], [2.899, 10.15, 19.284], [6.105, 3.184, 16.627], [0.54, 0.509, 17.875], [1.413, 5.395, 19.458], [3.071, 7.64, 18.011], [4.654, 5.464, 19.408], [3.356, 1.441, 19.767], [3.035, 6.623, 19.771], [4.91, 7.817, 20.237], [10.23, 0.108, 23.465], [8.478, 4.206, 23.891], [4.977, 4.205, 23.898], [7.112, 5.458, 15.113], [8.481, 1.4, 23.84], [1.482, 9.46, 23.889], [8.437, 9.887, 18.193], [9.568, 0.06, 15.434], [1.746, 2.535, 20.154], [10.229, 9.136, 22.076], [8.478, 9.458, 23.891], [4.979, 6.649, 23.841], [3.231, 5.356, 23.467], [10.226, 1.359, 21.88], [3.232, 0.105, 23.468], [1.476, 6.65, 23.834], [9.322, 2.308, 18.953], [1.475, 1.401, 23.837], [1.61, 9.368, 18.007], [0.444, 3.461, 19.023], [7.49, 8.646, 15.529], [6.73, 0.106, 23.467], [3.232, 3.886, 22.076], [8.478, 2.77, 22.365], [6.59, 7.641, 17.992], [6.726, 3.887, 22.077], [3.231, 1.359, 21.885], [4.98, 9.457, 23.894], [5.076, 3.8, 18.359], [6.724, 6.61, 21.885], [3.899, 4.57, 16.892], [6.727, 9.138, 22.075], [4.685, 9.952, 16.99], [10.229, 6.608, 21.881], [8.478, 8.021, 22.365], [6.728, 5.355, 23.469], [10.267, 6.798, 19.645], [4.893, 2.749, 20.178], [8.502, 8.234, 17.18], [10.34, 5.17, 15.336], [6.474, 6.679, 19.801], [1.482, 4.208, 23.891], [3.231, 6.609, 21.883], [4.983, 1.4, 23.843], [4.135, 1.978, 17.92], [8.481, 6.647, 23.835], [5.238, 1.211, 16.321], [9.186, 1.006, 17.479], [10.23, 3.884, 22.076], [4.979, 8.019, 22.366], [1.481, 2.77, 22.363], [10.23, 5.356, 23.464], [10.483, 8.155, 18.127], [4.813, 8.084, 17.152], [7.796, 2.591, 14.383], [4.978, 2.769, 22.368], [6.728, 1.361, 21.883], [9.491, 2.409, 13.487], [10.263, 8.069, 15.264], [2.87, 1.157, 12.744], [6.932, 4.821, 18.755], [0.96, 3.531, 17.164], [8.599, 3.799, 16.91], [7.259, 0.868, 16.341], [1.583, 6.732, 13.359], [4.633, 4.789, 14.044], [0.388, 1.961, 12.484], [5.637, 6.155, 14.402], [7.235, 5.445, 12.015], [8.89, 6.307, 17.667], [5.546, 0.203, 14.43], [4.48, 0.605, 13.061], [7.844, 7.175, 12.065], [0.537, 9.668, 14.939], [2.053, 4.04, 14.776], [9.299, 6.771, 12.971], [0.028, 6.578, 14.24], [9.431, 4.799, 19.447], [7.41, 3.773, 15.586], [3.704, 3.905, 15.277], [1.896, 9.593, 15.994]]}, "structure_after_r2SCAN": {"cell_angstrom": [10.5, 10.5, 29.0], "elements": "O Si O Si O O O Si O O Si Si O O Si Si O Si O Si O O O O O O Si O O Si Si O Si O O O O O O O O O Si O Si Si Si Si O O O O O O O O Si Si O O O O Si Si O O Si O O O O Si O O Hf O Hf O O O O O O O Hf Hf O Hf O O O O O O O O O O O Hf O Hf O O O Hf Hf O Hf O Hf O O O O Hf O O O O O Hf Hf Hf O Hf O Hf O O O O O Hf Hf O Hf Hf Hf O Hf O Hf O Ge O O O O O O O O O Ge O O O Ge Ti Ge O O Ti O Ge Ge O", "tags": "100110101110011100010110001110011100100000011001011110001000101100111110121121111111111222122111222222212111222122212121222111112221211222211122111111111111111111111111", "positions_angstrom": [[5.611, 1.469, 12.049], [8.084, 5.656, 6.53], [2.458, 1.23, 7.726], [1.409, 0.741, 12.209], [3.943, 5.75, 9.709], [4.621, 7.228, 5.435], [2.615, 3.209, 9.717], [8.967, 0.831, 7.114], [4.442, 9.522, 12.306], [5.906, 8.191, 10.55], [3.443, 4.392, 10.497], [7.81, 8.662, 6.731], [7.625, 8.585, 8.364], [8.418, 7.191, 10.351], [2.347, 6.506, 11.928], [6.635, 9.251, 9.501], [8.011, 5.58, 8.158], [2.859, 3.557, 5.697], [8.404, 7.239, 6.203], [8.469, 4.912, 18.051], [5.014, 1.647, 7.172], [7.91, 9.097, 12.678], [8.588, 0.895, 12.794], [6.356, 9.006, 6.099], [0.539, 3.223, 7.894], [4.599, 8.04, 7.898], [5.872, 2.671, 11.039], [9.155, 4.696, 10.283], [3.853, 7.059, 11.979], [5.016, 5.669, 5.849], [3.93, 6.607, 8.324], [7.371, 10.359, 10.455], [1.224, 7.393, 9.154], [2.409, 4.925, 11.622], [9.648, 1.973, 6.165], [4.716, 5.544, 7.426], [1.365, 0.512, 10.556], [10.43, 6.488, 8.882], [6.643, 5.344, 5.765], [5.637, 10.237, 8.688], [2.336, 6.854, 8.082], [2.965, 3.714, 7.308], [6.07, 1.26, 8.319], [7.418, 3.024, 11.284], [5.032, 8.106, 11.952], [10.417, 3.417, 6.375], [4.815, 8.59, 6.369], [8.457, 10.228, 11.644], [9.85, 0.458, 8.408], [9.761, 9.792, 10.836], [4.182, 2.262, 14.892], [10.367, 2.549, 15.03], [1.598, 7.257, 10.719], [3.967, 4.629, 5.102], [7.546, 1.38, 7.672], [0.984, 8.976, 8.974], [0.729, 3.824, 15.543], [3.644, 0.997, 6.584], [3.87, 9.921, 6.154], [9.304, 4.615, 6.145], [4.766, 3.819, 11.212], [1.226, 3.705, 5.393], [8.986, 6.01, 9.381], [8.322, 4.303, 11.604], [8.76, 9.914, 6.326], [3.258, 1.998, 5.337], [0.241, 10.251, 9.617], [6.078, 7.381, 13.041], [5.796, 2.273, 9.495], [9.4, 4.005, 12.75], [0.945, 9.967, 13.18], [2.073, 2.758, 8.26], [8.424, 7.535, 20.048], [3.279, 9.215, 21.963], [7.645, 10.376, 14.576], [4.806, 7.274, 15.371], [1.527, 8.101, 22.249], [1.484, 7.971, 20.126], [2.936, 10.222, 19.202], [6.139, 3.234, 16.547], [0.568, 0.549, 17.765], [1.442, 5.469, 19.363], [3.088, 7.703, 17.906], [4.681, 5.542, 19.287], [3.394, 1.511, 19.666], [3.067, 6.693, 19.664], [4.95, 7.884, 20.116], [10.277, 0.188, 23.352], [8.526, 4.285, 23.778], [5.025, 4.285, 23.785], [7.135, 5.501, 15.055], [8.529, 1.48, 23.726], [1.529, 9.539, 23.775], [8.467, 9.977, 18.151], [9.609, 0.094, 15.359], [1.796, 2.618, 20.053], [10.276, 9.215, 21.962], [8.526, 9.537, 23.777], [5.026, 6.728, 23.728], [3.278, 5.435, 23.354], [10.274, 1.438, 21.767], [3.279, 0.184, 23.354], [1.524, 6.729, 23.72], [9.376, 2.38, 18.888], [1.523, 1.481, 23.724], [1.644, 9.419, 17.945], [0.481, 3.55, 18.959], [7.531, 8.683, 15.492], [6.777, 0.186, 23.354], [3.279, 3.965, 21.963], [8.525, 2.85, 22.252], [6.628, 7.7, 17.918], [6.773, 3.966, 21.964], [3.279, 1.438, 21.772], [5.027, 9.536, 23.781], [5.114, 3.867, 18.262], [6.772, 6.689, 21.772], [3.933, 4.624, 16.786], [6.774, 9.217, 21.962], [4.72, 10.003, 16.936], [10.276, 6.688, 21.767], [8.526, 8.101, 22.251], [6.775, 5.434, 23.356], [10.303, 6.865, 19.557], [4.937, 2.828, 20.071], [8.517, 8.303, 17.168], [10.39, 5.196, 15.285], [6.504, 6.732, 19.708], [1.53, 4.287, 23.777], [3.278, 6.688, 21.77], [5.03, 1.479, 23.73], [4.165, 2.049, 17.823], [8.528, 6.726, 23.721], [5.273, 1.261, 16.259], [9.22, 1.078, 17.42], [10.278, 3.963, 21.962], [5.027, 8.098, 22.253], [1.528, 2.85, 22.25], [10.278, 5.435, 23.351], [10.503, 8.22, 18.046], [4.848, 8.144, 17.092], [7.826, 2.639, 14.313], [5.026, 2.848, 22.254], [6.775, 1.44, 21.77], [9.52, 2.415, 13.459], [10.307, 8.108, 15.199], [2.902, 1.168, 12.683], [6.964, 4.895, 18.642], [1.019, 3.575, 17.106], [8.639, 3.838, 16.84], [7.291, 0.922, 16.276], [1.676, 6.786, 13.364], [4.648, 4.842, 13.962], [0.416, 1.96, 12.465], [5.659, 6.191, 14.353], [7.284, 5.457, 12.058], [8.933, 6.354, 17.543], [5.578, 0.212, 14.388], [4.501, 0.616, 13.035], [7.908, 7.185, 12.078], [0.581, 9.704, 14.886], [2.077, 4.02, 14.687], [9.415, 6.782, 12.89], [0.105, 6.618, 14.214], [9.447, 4.872, 19.366], [7.447, 3.817, 15.518], [3.732, 3.934, 15.186], [1.949, 9.629, 15.925]]}, "run_times": ["melt and quench of 2 cells with the learned potential PET-MAD, 64 runs (168 atoms): 2,478 to 6,967 s each on 4 vCPUs (AMD EPYC, Intel Xeon).", "r²SCAN relaxation, 127 runs (168 atoms): 91 to 1,007 s each on 16 vCPUs (AMD EPYC, Intel Xeon).", "HSE06 single point, 4 runs (168 atoms): 656 to 1,028 s each on 16 vCPUs (AMD EPYC, Intel Xeon)."]}